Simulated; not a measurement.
{"series": "On HfF₄(100), one Hf atom takes 3 of an anionic ligand in exchange for the surface's halide", "what_changes": "the ligand", "about": "These values are gathered from the members' own records, and the series may have further members that aren't given here. A pair of members is compared in the methods that have both. The methods disagree on it if two put it in opposite orders, each by more than any stated margin, and it's otherwise too close to tell if one is within that margin. Signs are counted likewise. A percentage is null where the mean size is within the margin. Agreement between methods doesn't show that they're right.", "quantities": [{"quantity": "the energy to take up the last ligand from its acid, in eV", "methods_and_checks": ["A model of a step in thermal atomic layer etching. Materials and reagents are varied systematically, so this pair needn't be a known or workable etch. Each value is the energy of its equation's right side less the left, so a large positive one is a very unfavourable step. What isn't in square brackets is a gas. Each gas is the one written molecule, though some would condense or form dimers, as those of Al and Ga do strongly. Plane-wave PAW DFT, with no zero-point terms. Learned potentials proposed the structures, r²SCAN+rVV10 converged them, and any other method is a single point on those. RPBE has no dispersion term, so can put a state that dispersion binds, as it does a large adsorbed molecule, far too high. This sort missed our check against the temperatures at which chlorosilanes and TiCl₄ begin to etch fluoride powders, which tests only an order. Over 17 cases, the energy of an atom's whole removal from one flat face in r²SCAN+rVV10 put 28 of 38 like pairs (74%) in the measured order, where the mark was 75% and chance gives 50%. Those cases rest on seven slabs, and no other ligand or sort of surface was tested. With two or more ligands on the atom, one search alone can miss a far lower form. "], "members": [{"member": "Br", "note": "[Hf with 2 Br] + HBr → [Hf with 3 Br] + HF. With 3 Br, a ligand is mainly bonded to a neighbouring Hf atom. By a learned potential, the surface with 3 Br on its Hf atom and 3 F fewer is metastable by about 0.6 eV.", "r²SCAN+rVV10": 0.66, "HSE06-D3(BJ)": 0.5, "rev-vdW-DF2": 0.67, "RPBE": 0.92, "ωB97M-V": 0.63}, {"member": "CF₃COO", "note": "[Hf with 2 CF₃COO] + CF₃COOH → [Hf with 3 CF₃COO] + HF.", "r²SCAN+rVV10": -0.39, "HSE06-D3(BJ)": -0.32, "rev-vdW-DF2": -0.26, "RPBE": 0.4, "ωB97M-V": -0.49}, {"member": "CH₃", "note": "[Hf with 2 CH₃] + CH₄ → [Hf with 3 CH₃] + HF. With 2 CH₃, a form with a ligand on a neighbouring atom may lie lower. With 3 CH₃, a form with a ligand on a neighbouring atom may lie lower.", "r²SCAN+rVV10": 3.13, "HSE06-D3(BJ)": 2.98, "rev-vdW-DF2": 3.07, "RPBE": 3.35, "ωB97M-V": 3.09}, {"member": "CH₃COO", "note": "[Hf with 2 CH₃COO] + CH₃COOH → [Hf with 3 CH₃COO] + HF.", "r²SCAN+rVV10": -0.4, "HSE06-D3(BJ)": -0.36, "rev-vdW-DF2": -0.28, "RPBE": 0.37, "ωB97M-V": -0.49}, {"member": "Cl", "note": "[Hf with 2 Cl] + HCl → [Hf with 3 Cl] + HF. By a learned potential, the surface with 3 Cl on its Hf atom and 3 F fewer is metastable by about 0.2 eV.", "r²SCAN+rVV10": 0.6, "HSE06-D3(BJ)": 0.49, "rev-vdW-DF2": 0.59, "RPBE": 0.8, "ωB97M-V": 0.58}, {"member": "C₂H₅", "note": "[Hf with 2 C₂H₅] + C₂H₆ → [Hf with 3 C₂H₅] + HF. With 2 C₂H₅, a form with a ligand on a neighbouring atom may lie lower. With 3 C₂H₅, a form with a ligand on a neighbouring atom may lie lower.", "r²SCAN+rVV10": 3.15, "HSE06-D3(BJ)": 2.97, "rev-vdW-DF2": 3.01, "ωB97M-V": 3.07}, {"member": "H", "note": "[Hf with 2 H] + H₂ → [Hf with 3 H] + HF. With 2 H, a form with a ligand on a neighbouring atom may lie lower. With 2 H, 1 H lies under the surface, and no way there was calculated. So that state's energy isn't that of binding on top. With 3 H, a form with a ligand on a neighbouring atom may lie lower. With 3 H, 2 H lie under the surface, and no way there was calculated. So that state's energy isn't that of binding on top.", "r²SCAN+rVV10": 2.26, "HSE06-D3(BJ)": 1.97, "rev-vdW-DF2": 2.07, "RPBE": 1.79, "ωB97M-V": 2.17}, {"member": "HCOO", "note": "[Hf with 2 HCOO] + HCOOH → [Hf with 3 HCOO] + HF.", "r²SCAN+rVV10": -0.36, "HSE06-D3(BJ)": -0.29, "rev-vdW-DF2": -0.25, "RPBE": 0.33, "ωB97M-V": -0.45}, {"member": "I", "note": "[Hf with 2 I] + HI → [Hf with 3 I] + HF. With 3 I, a form with a ligand on a neighbouring atom may lie lower. With 3 I, a ligand is mainly bonded to a neighbouring Hf atom.", "r²SCAN+rVV10": 1.0, "HSE06-D3(BJ)": 0.73, "rev-vdW-DF2": 0.99, "RPBE": 1.22, "ωB97M-V": 0.95}, {"member": "Me₂amd", "note": "[Hf with 2 Me₂amd] + H(Me₂amd) → [Hf with 3 Me₂amd] + HF. Me₂amd is N,N'-dimethylacetamidinate. By a learned potential, the surface with 3 Me₂amd on its Hf atom and 3 F fewer is metastable by about 0.7 eV.", "r²SCAN+rVV10": 1.0, "HSE06-D3(BJ)": 1.05, "ωB97M-V": 0.83}, {"member": "NH₂", "note": "[Hf with 2 NH₂] + NH₃ → [Hf with 3 NH₂] + HF.", "r²SCAN+rVV10": 0.98, "HSE06-D3(BJ)": 0.9, "rev-vdW-DF2": 0.95, "RPBE": 1.11, "ωB97M-V": 0.92}, {"member": "NMe₂", "note": "[Hf with 2 NMe₂] + HNMe₂ → [Hf with 3 NMe₂] + HF. With 3 NMe₂, the Hf atom has moved 2.7 Å from its site, and is already partly removed. NMe₂ is dimethylamide. By a learned potential, the surface with 3 NMe₂ on its Hf atom and 3 F fewer is metastable by about 0.6 eV.", "r²SCAN+rVV10": 1.81, "HSE06-D3(BJ)": 1.59, "rev-vdW-DF2": 1.47, "RPBE": 1.4, "ωB97M-V": 1.76}, {"member": "OCH₃", "note": "[Hf with 2 OCH₃] + CH₃OH → [Hf with 3 OCH₃] + HF. By a learned potential, the surface with 3 OCH₃ on its Hf atom and 3 F fewer is metastable by about 0.3 eV.", "r²SCAN+rVV10": 0.41, "HSE06-D3(BJ)": 0.43, "rev-vdW-DF2": 0.44, "RPBE": 0.94, "ωB97M-V": 0.37}, {"member": "OH", "note": "[Hf with 2 OH] + H₂O → [Hf with 3 OH] + HF.", "r²SCAN+rVV10": 0.34, "HSE06-D3(BJ)": 0.31, "rev-vdW-DF2": 0.31, "RPBE": 0.42, "ωB97M-V": 0.29}, {"member": "OiPr", "note": "[Hf with 2 OiPr] + iPrOH → [Hf with 3 OiPr] + HF. OiPr is isopropoxide. By a learned potential, the surface with 3 OiPr on its Hf atom and 3 F fewer is metastable by about 0.8 eV.", "r²SCAN+rVV10": 0.72, "HSE06-D3(BJ)": 0.73, "rev-vdW-DF2": 0.75, "RPBE": 1.64, "ωB97M-V": 0.62}, {"member": "SCH₃", "note": "[Hf with 2 SCH₃] + CH₃SH → [Hf with 3 SCH₃] + HF. By a learned potential, the surface with 3 SCH₃ on its Hf atom and 3 F fewer is metastable by about 0.3 eV.", "r²SCAN+rVV10": 0.96, "HSE06-D3(BJ)": 0.78, "rev-vdW-DF2": 0.94, "RPBE": 1.33, "ωB97M-V": 0.94}, {"member": "acac", "note": "[Hf with 2 acac] + Hacac → [Hf with 3 acac] + HF. acac is acetylacetonate. By a learned potential, the surface with 3 acac on its Hf atom and 3 F fewer is metastable by about 0.3 eV. Its own record lists a doubt.", "r²SCAN+rVV10": 0.26, "HSE06-D3(BJ)": 0.32, "rev-vdW-DF2": 0.47, "RPBE": 1.81, "ωB97M-V": 0.09}, {"member": "acnac", "note": "[Hf with 2 acnac] + Hacnac → [Hf with 3 acnac] + HF. With 3 acnac, the Hf atom has moved 2.5 Å from its site, and is already partly removed. acnac is 4-iminopent-2-en-2-olate. By a learned potential, the surface with 3 acnac on its Hf atom and 3 F fewer is metastable by about 0.5 eV. Its own record lists a doubt.", "r²SCAN+rVV10": 0.41, "HSE06-D3(BJ)": 0.34, "rev-vdW-DF2": 0.27, "RPBE": 0.92, "ωB97M-V": 0.3}, {"member": "dmae", "note": "[Hf with 2 dmae] + Hdmae → [Hf with 3 dmae] + HF. dmae is 2-dimethylaminoethoxide. By a learned potential, the surface with 3 dmae on its Hf atom and 3 F fewer is metastable by about 0.6 eV.", "r²SCAN+rVV10": 0.52, "HSE06-D3(BJ)": 0.52, "rev-vdW-DF2": 0.59, "RPBE": 1.56, "ωB97M-V": 0.43}, {"member": "hfac", "note": "[Hf with 2 hfac] + Hhfac → [Hf with 3 hfac] + HF. hfac is hexafluoroacetylacetonate. By a learned potential, the surface with 3 hfac on its Hf atom and 3 F fewer is metastable by about 1.4 eV. Its own record lists a doubt.", "r²SCAN+rVV10": 0.34, "HSE06-D3(BJ)": 0.79, "rev-vdW-DF2": 0.83, "RPBE": 2.77, "ωB97M-V": 0.33}, {"member": "tfac", "note": "[Hf with 2 tfac] + Htfac → [Hf with 3 tfac] + HF. tfac is trifluoroacetylacetonate. By a learned potential, the surface with 3 tfac on its Hf atom and 3 F fewer is metastable by about 0.5 eV. Its own record lists a doubt.", "r²SCAN+rVV10": 0.19, "HSE06-D3(BJ)": 0.42, "rev-vdW-DF2": 0.49, "RPBE": 2.03, "ωB97M-V": 0.07}]}, {"quantity": "the energy for the atom to leave with its ligands, in eV", "methods_and_checks": ["A model of a step in thermal atomic layer etching. Materials and reagents are varied systematically, so this pair needn't be a known or workable etch. Each value is the energy of its equation's right side less the left, so a large positive one is a very unfavourable step. What isn't in square brackets is a gas. Each gas is the one written molecule, though some would condense or form dimers, as those of Al and Ga do strongly. Plane-wave PAW DFT, with no zero-point terms. Learned potentials proposed the structures, r²SCAN+rVV10 converged them, and any other method is a single point on those. RPBE has no dispersion term, so can put a state that dispersion binds, as it does a large adsorbed molecule, far too high. This sort missed our check against the temperatures at which chlorosilanes and TiCl₄ begin to etch fluoride powders, which tests only an order. Over 17 cases, the energy of an atom's whole removal from one flat face in r²SCAN+rVV10 put 28 of 38 like pairs (74%) in the measured order, where the mark was 75% and chance gives 50%. Those cases rest on seven slabs, and no other ligand or sort of surface was tested. With two or more ligands on the atom, one search alone can miss a far lower form. "], "members": [{"member": "Br", "note": "[Hf with 3 Br] → [vacancy] + HfFBr₃. With 3 Br, a ligand is mainly bonded to a neighbouring Hf atom. By a learned potential, the surface with 3 Br on its Hf atom and 3 F fewer is metastable by about 0.6 eV.", "r²SCAN+rVV10": 2.91, "HSE06-D3(BJ)": 2.66, "rev-vdW-DF2": 1.94, "RPBE": -0.59, "ωB97M-V": 3.05}, {"member": "CF₃COO", "note": "[Hf with 3 CF₃COO] → [vacancy] + HfF(CF₃COO)₃.", "r²SCAN+rVV10": 5.31, "HSE06-D3(BJ)": 4.75, "rev-vdW-DF2": 3.99, "RPBE": 0.54, "ωB97M-V": 5.43}, {"member": "CH₃", "note": "[Hf with 3 CH₃] → [vacancy] + HfF(CH₃)₃. With 3 CH₃, a form with a ligand on a neighbouring atom may lie lower.", "r²SCAN+rVV10": 2.77, "HSE06-D3(BJ)": 2.43, "rev-vdW-DF2": 1.82, "RPBE": -0.62, "ωB97M-V": 2.85}, {"member": "CH₃COO", "note": "[Hf with 3 CH₃COO] → [vacancy] + HfF(CH₃COO)₃.", "r²SCAN+rVV10": 5.48, "HSE06-D3(BJ)": 5.04, "rev-vdW-DF2": 4.23, "RPBE": 0.82, "ωB97M-V": 5.65}, {"member": "Cl", "note": "[Hf with 3 Cl] → [vacancy] + HfFCl₃. By a learned potential, the surface with 3 Cl on its Hf atom and 3 F fewer is metastable by about 0.2 eV.", "r²SCAN+rVV10": 3.01, "HSE06-D3(BJ)": 2.7, "rev-vdW-DF2": 2.08, "RPBE": -0.3, "ωB97M-V": 3.12}, {"member": "C₂H₅", "note": "[Hf with 3 C₂H₅] → [vacancy] + HfF(C₂H₅)₃. With 3 C₂H₅, a form with a ligand on a neighbouring atom may lie lower.", "r²SCAN+rVV10": 3.0, "HSE06-D3(BJ)": 2.61, "rev-vdW-DF2": 1.99, "RPBE": -1.0, "ωB97M-V": 3.1}, {"member": "H", "note": "[Hf with 3 H] → [vacancy] + HfH₃F. With 3 H, a form with a ligand on a neighbouring atom may lie lower. With 3 H, 2 H lie under the surface, and no way there was calculated. So that state's energy isn't that of binding on top.", "r²SCAN+rVV10": 3.83, "HSE06-D3(BJ)": 3.62, "rev-vdW-DF2": 3.2, "RPBE": 1.69, "ωB97M-V": 3.75}, {"member": "HCOO", "note": "[Hf with 3 HCOO] → [vacancy] + HfF(HCOO)₃.", "r²SCAN+rVV10": 5.31, "HSE06-D3(BJ)": 4.82, "rev-vdW-DF2": 4.08, "RPBE": 0.94, "ωB97M-V": 5.45}, {"member": "I", "note": "[Hf with 3 I] → [vacancy] + HfFI₃. With 3 I, a form with a ligand on a neighbouring atom may lie lower. With 3 I, a ligand is mainly bonded to a neighbouring Hf atom.", "r²SCAN+rVV10": 2.77, "HSE06-D3(BJ)": 2.63, "rev-vdW-DF2": 1.77, "RPBE": -0.99, "ωB97M-V": 2.98}, {"member": "Me₂amd", "note": "[Hf with 3 Me₂amd] → [vacancy] + HfF(Me₂amd)₃. By a learned potential, the surface with 3 Me₂amd on its Hf atom and 3 F fewer is metastable by about 0.7 eV.", "r²SCAN+rVV10": 4.34, "HSE06-D3(BJ)": 3.65, "ωB97M-V": 4.49}, {"member": "NH₂", "note": "[Hf with 3 NH₂] → [vacancy] + HfF(NH₂)₃.", "r²SCAN+rVV10": 4.74, "HSE06-D3(BJ)": 4.41, "rev-vdW-DF2": 3.8, "RPBE": 1.61, "ωB97M-V": 4.8}, {"member": "NMe₂", "note": "[Hf with 3 NMe₂] → [vacancy] + HfF(NMe₂)₃. With 3 NMe₂, the Hf atom has moved 2.7 Å from its site, and is already partly removed. By a learned potential, the surface with 3 NMe₂ on its Hf atom and 3 F fewer is metastable by about 0.6 eV.", "r²SCAN+rVV10": 3.6, "HSE06-D3(BJ)": 3.29, "rev-vdW-DF2": 2.83, "RPBE": 0.22, "ωB97M-V": 3.74}, {"member": "OCH₃", "note": "[Hf with 3 OCH₃] → [vacancy] + HfF(OCH₃)₃. By a learned potential, the surface with 3 OCH₃ on its Hf atom and 3 F fewer is metastable by about 0.3 eV.", "r²SCAN+rVV10": 4.35, "HSE06-D3(BJ)": 3.83, "rev-vdW-DF2": 3.34, "RPBE": 0.66, "ωB97M-V": 4.4}, {"member": "OH", "note": "[Hf with 3 OH] → [vacancy] + HfF(OH)₃.", "r²SCAN+rVV10": 4.44, "HSE06-D3(BJ)": 4.03, "rev-vdW-DF2": 3.5, "RPBE": 1.46, "ωB97M-V": 4.48}, {"member": "OiPr", "note": "[Hf with 3 OiPr] → [vacancy] + HfF(OiPr)₃. By a learned potential, the surface with 3 OiPr on its Hf atom and 3 F fewer is metastable by about 0.8 eV.", "r²SCAN+rVV10": 4.21, "HSE06-D3(BJ)": 3.67, "rev-vdW-DF2": 3.1, "RPBE": -0.41, "ωB97M-V": 4.31}, {"member": "SCH₃", "note": "[Hf with 3 SCH₃] → [vacancy] + HfF(SCH₃)₃. By a learned potential, the surface with 3 SCH₃ on its Hf atom and 3 F fewer is metastable by about 0.3 eV.", "r²SCAN+rVV10": 4.11, "HSE06-D3(BJ)": 3.92, "rev-vdW-DF2": 3.14, "RPBE": 0.31, "ωB97M-V": 4.23}, {"member": "acac", "note": "[Hf with 3 acac] → [vacancy] + HfF(acac)₃. By a learned potential, the surface with 3 acac on its Hf atom and 3 F fewer is metastable by about 0.3 eV. Its own record lists a doubt.", "r²SCAN+rVV10": 4.83, "HSE06-D3(BJ)": 4.36, "rev-vdW-DF2": 3.44, "RPBE": -1.09, "ωB97M-V": 5.02}, {"member": "acnac", "note": "[Hf with 3 acnac] → [vacancy] + HfF(acnac)₃. With 3 acnac, the Hf atom has moved 2.5 Å from its site, and is already partly removed. By a learned potential, the surface with 3 acnac on its Hf atom and 3 F fewer is metastable by about 0.5 eV. Its own record lists a doubt.", "r²SCAN+rVV10": 4.54, "HSE06-D3(BJ)": 4.15, "rev-vdW-DF2": 3.51, "RPBE": -0.37, "ωB97M-V": 4.72}, {"member": "dmae", "note": "[Hf with 3 dmae] → [vacancy] + HfF(dmae)₃. By a learned potential, the surface with 3 dmae on its Hf atom and 3 F fewer is metastable by about 0.6 eV.", "r²SCAN+rVV10": 4.49, "HSE06-D3(BJ)": 4.06, "rev-vdW-DF2": 3.27, "RPBE": -0.46, "ωB97M-V": 4.64}, {"member": "hfac", "note": "[Hf with 3 hfac] → [vacancy] + HfF(hfac)₃. By a learned potential, the surface with 3 hfac on its Hf atom and 3 F fewer is metastable by about 1.4 eV. Its own record lists a doubt.", "r²SCAN+rVV10": 3.6, "HSE06-D3(BJ)": 2.52, "rev-vdW-DF2": 1.89, "RPBE": -3.15, "ωB97M-V": 3.63}, {"member": "tfac", "note": "[Hf with 3 tfac] → [vacancy] + HfF(tfac)₃. By a learned potential, the surface with 3 tfac on its Hf atom and 3 F fewer is metastable by about 0.5 eV. Its own record lists a doubt.", "r²SCAN+rVV10": 4.34, "HSE06-D3(BJ)": 3.61, "rev-vdW-DF2": 2.82, "RPBE": -1.9, "ωB97M-V": 4.46}]}, {"quantity": "the energy of the whole removal from this site, in eV", "methods_and_checks": ["A model of a step in thermal atomic layer etching. Materials and reagents are varied systematically, so this pair needn't be a known or workable etch. Each value is the energy of its equation's right side less the left, so a large positive one is a very unfavourable step. What isn't in square brackets is a gas. Each gas is the one written molecule, though some would condense or form dimers, as those of Al and Ga do strongly. Plane-wave PAW DFT, with no zero-point terms. Learned potentials proposed the structures, r²SCAN+rVV10 converged them, and any other method is a single point on those. RPBE has no dispersion term, so can put a state that dispersion binds, as it does a large adsorbed molecule, far too high. This sort missed our check against the temperatures at which chlorosilanes and TiCl₄ begin to etch fluoride powders, which tests only an order. Over 17 cases, the energy of an atom's whole removal from one flat face in r²SCAN+rVV10 put 28 of 38 like pairs (74%) in the measured order, where the mark was 75% and chance gives 50%. Those cases rest on seven slabs, and no other ligand or sort of surface was tested. With two or more ligands on the atom, one search alone can miss a far lower form. "], "members": [{"member": "Br", "note": "[surface] + 3 HBr → [vacancy] + HfFBr₃ + 3 HF.", "r²SCAN+rVV10": 4.2, "HSE06-D3(BJ)": 3.55, "rev-vdW-DF2": 3.35, "RPBE": 1.49, "ωB97M-V": 4.25}, {"member": "CF₃COO", "note": "[surface] + 3 CF₃COOH → [vacancy] + HfF(CF₃COO)₃ + 3 HF.", "r²SCAN+rVV10": 4.09, "HSE06-D3(BJ)": 3.76, "rev-vdW-DF2": 3.36, "RPBE": 2.04, "ωB97M-V": 4.07}, {"member": "CH₃", "note": "[surface] + 3 CH₄ → [vacancy] + HfF(CH₃)₃ + 3 HF.", "r²SCAN+rVV10": 10.88, "HSE06-D3(BJ)": 10.08, "rev-vdW-DF2": 9.74, "RPBE": 7.82, "ωB97M-V": 10.71}, {"member": "CH₃COO", "note": "[surface] + 3 CH₃COOH → [vacancy] + HfF(CH₃COO)₃ + 3 HF.", "r²SCAN+rVV10": 3.74, "HSE06-D3(BJ)": 3.4, "rev-vdW-DF2": 3.02, "RPBE": 1.74, "ωB97M-V": 3.7}, {"member": "Cl", "note": "[surface] + 3 HCl → [vacancy] + HfFCl₃ + 3 HF.", "r²SCAN+rVV10": 4.21, "HSE06-D3(BJ)": 3.6, "rev-vdW-DF2": 3.32, "RPBE": 1.47, "ωB97M-V": 4.24}, {"member": "C₂H₅", "note": "[surface] + 3 C₂H₆ → [vacancy] + HfF(C₂H₅)₃ + 3 HF.", "r²SCAN+rVV10": 11.12, "HSE06-D3(BJ)": 10.36, "rev-vdW-DF2": 9.98, "RPBE": 8.28, "ωB97M-V": 11.0}, {"member": "H", "note": "[surface] + 3 H₂ → [vacancy] + HfH₃F + 3 HF.", "r²SCAN+rVV10": 10.64, "HSE06-D3(BJ)": 9.62, "rev-vdW-DF2": 9.52, "RPBE": 7.29, "ωB97M-V": 10.22}, {"member": "HCOO", "note": "[surface] + 3 HCOOH → [vacancy] + HfF(HCOO)₃ + 3 HF.", "r²SCAN+rVV10": 4.02, "HSE06-D3(BJ)": 3.7, "rev-vdW-DF2": 3.31, "RPBE": 1.99, "ωB97M-V": 3.98}, {"member": "I", "note": "[surface] + 3 HI → [vacancy] + HfFI₃ + 3 HF.", "r²SCAN+rVV10": 4.62, "HSE06-D3(BJ)": 3.88, "rev-vdW-DF2": 3.78, "RPBE": 1.9, "ωB97M-V": 4.7}, {"member": "Me₂amd", "note": "[surface] + 3 H(Me₂amd) → [vacancy] + HfF(Me₂amd)₃ + 3 HF.", "r²SCAN+rVV10": 4.89, "HSE06-D3(BJ)": 4.35, "rev-vdW-DF2": 4.01, "RPBE": 3.19, "ωB97M-V": 4.77}, {"member": "NH₂", "note": "[surface] + 3 NH₃ → [vacancy] + HfF(NH₂)₃ + 3 HF.", "r²SCAN+rVV10": 7.33, "HSE06-D3(BJ)": 6.67, "rev-vdW-DF2": 6.24, "RPBE": 4.47, "ωB97M-V": 7.21}, {"member": "NMe₂", "note": "[surface] + 3 HNMe₂ → [vacancy] + HfF(NMe₂)₃ + 3 HF.", "r²SCAN+rVV10": 7.1, "HSE06-D3(BJ)": 6.5, "rev-vdW-DF2": 6.0, "RPBE": 4.56, "ωB97M-V": 7.12}, {"member": "OCH₃", "note": "[surface] + 3 CH₃OH → [vacancy] + HfF(OCH₃)₃ + 3 HF.", "r²SCAN+rVV10": 4.96, "HSE06-D3(BJ)": 4.41, "rev-vdW-DF2": 3.93, "RPBE": 2.28, "ωB97M-V": 4.92}, {"member": "OH", "note": "[surface] + 3 H₂O → [vacancy] + HfF(OH)₃ + 3 HF.", "r²SCAN+rVV10": 5.26, "HSE06-D3(BJ)": 4.74, "rev-vdW-DF2": 4.26, "RPBE": 2.52, "ωB97M-V": 5.19}, {"member": "OiPr", "note": "[surface] + 3 iPrOH → [vacancy] + HfF(OiPr)₃ + 3 HF.", "r²SCAN+rVV10": 4.87, "HSE06-D3(BJ)": 4.26, "rev-vdW-DF2": 3.83, "RPBE": 2.36, "ωB97M-V": 4.8}, {"member": "SCH₃", "note": "[surface] + 3 CH₃SH → [vacancy] + HfF(SCH₃)₃ + 3 HF.", "r²SCAN+rVV10": 6.36, "HSE06-D3(BJ)": 5.69, "rev-vdW-DF2": 5.4, "RPBE": 3.77, "ωB97M-V": 6.48}, {"member": "acac", "note": "[surface] + 3 Hacac → [vacancy] + HfF(acac)₃ + 3 HF. Its own record lists a doubt.", "r²SCAN+rVV10": 3.33, "HSE06-D3(BJ)": 2.99, "rev-vdW-DF2": 2.7, "RPBE": 1.78, "ωB97M-V": 3.12}, {"member": "acnac", "note": "[surface] + 3 Hacnac → [vacancy] + HfF(acnac)₃ + 3 HF. Its own record lists a doubt.", "r²SCAN+rVV10": 3.91, "HSE06-D3(BJ)": 3.48, "rev-vdW-DF2": 3.21, "RPBE": 2.32, "ωB97M-V": 3.73}, {"member": "dmae", "note": "[surface] + 3 Hdmae → [vacancy] + HfF(dmae)₃ + 3 HF.", "r²SCAN+rVV10": 3.48, "HSE06-D3(BJ)": 3.24, "rev-vdW-DF2": 2.77, "RPBE": 2.42, "ωB97M-V": 3.38}, {"member": "hfac", "note": "[surface] + 3 Hhfac → [vacancy] + HfF(hfac)₃ + 3 HF. Its own record lists a doubt.", "r²SCAN+rVV10": 3.04, "HSE06-D3(BJ)": 2.77, "rev-vdW-DF2": 2.44, "RPBE": 1.63, "ωB97M-V": 2.92}, {"member": "tfac", "note": "[surface] + 3 Htfac → [vacancy] + HfF(tfac)₃ + 3 HF. Its own record lists a doubt.", "r²SCAN+rVV10": 3.17, "HSE06-D3(BJ)": 2.85, "rev-vdW-DF2": 2.56, "RPBE": 1.73, "ωB97M-V": 2.95}], "agreement": {"margin": 0.03, "all methods but RPBE": {"on_each_member's_sign": {"agree": 21, "disagree": 0}, "on_each_pair's_order": {"agree": 201, "disagree": 5, "too_close_to_tell": 4}}, "all methods": {"on_each_member's_sign": {"agree": 21, "disagree": 0}, "on_each_pair's_order": {"agree": 171, "disagree": 34, "too_close_to_tell": 5}}, "HSE06-D3(BJ) against r²SCAN+rVV10": {"on_each_member's_sign": {"agree": 21, "disagree": 0}, "on_each_pair's_order": {"agree": 204, "disagree": 4, "too_close_to_tell": 2}, "mean_difference": -0.539, "mean_absolute_difference_as_percent_of_the_mean_size": 9.8, "mean_absolute_difference_in_changes_between_members_as_percent_of_their_mean_size": 8.9}, "rev-vdW-DF2 against r²SCAN+rVV10": {"on_each_member's_sign": {"agree": 21, "disagree": 0}, "on_each_pair's_order": {"agree": 204, "disagree": 2, "too_close_to_tell": 4}, "mean_difference": -0.88, "mean_absolute_difference_as_percent_of_the_mean_size": 16.0, "mean_absolute_difference_in_changes_between_members_as_percent_of_their_mean_size": 8.3}, "ωB97M-V against r²SCAN+rVV10": {"on_each_member's_sign": {"agree": 21, "disagree": 0}, "on_each_pair's_order": {"agree": 206, "disagree": 0, "too_close_to_tell": 4}, "mean_difference": -0.0838, "mean_absolute_difference_as_percent_of_the_mean_size": 2.0, "mean_absolute_difference_in_changes_between_members_as_percent_of_their_mean_size": 5.1}, "RPBE against r²SCAN+rVV10": {"on_each_member's_sign": {"agree": 21, "disagree": 0}, "on_each_pair's_order": {"agree": 173, "disagree": 34, "too_close_to_tell": 3}, "mean_difference": -2.29, "mean_absolute_difference_as_percent_of_the_mean_size": 41.8, "mean_absolute_difference_in_changes_between_members_as_percent_of_their_mean_size": 27.6}}}, {"quantity": "the energy of the whole removal from the bulk crystal, in eV", "methods_and_checks": ["A model of a step in thermal atomic layer etching. Materials and reagents are varied systematically, so this pair needn't be a known or workable etch. Each value is the energy of its equation's right side less the left, so a large positive one is a very unfavourable step. What isn't in square brackets is a gas. Each gas is the one written molecule, though some would condense or form dimers, as those of Al and Ga do strongly. Plane-wave PAW DFT, with no zero-point terms. Learned potentials proposed the structures, r²SCAN+rVV10 converged them, and any other method is a single point on those. RPBE has no dispersion term, so can put a state that dispersion binds, as it does a large adsorbed molecule, far too high. This sort missed our check against the temperatures at which chlorosilanes and TiCl₄ begin to etch fluoride powders, which tests only an order. Over 17 cases, the energy of an atom's whole removal from one flat face in r²SCAN+rVV10 put 28 of 38 like pairs (74%) in the measured order, where the mark was 75% and chance gives 50%. Those cases rest on seven slabs, and no other ligand or sort of surface was tested. With two or more ligands on the atom, one search alone can miss a far lower form. "], "members": [{"member": "Br", "note": "[Hf's share of the crystal] + 3 HBr → HfFBr₃ + 3 HF.", "r²SCAN+rVV10": 3.28, "HSE06-D3(BJ)": 2.7, "rev-vdW-DF2": 2.64, "RPBE": 1.17, "ωB97M-V": 3.34}, {"member": "CF₃COO", "note": "[Hf's share of the crystal] + 3 CF₃COOH → HfF(CF₃COO)₃ + 3 HF.", "r²SCAN+rVV10": 3.17, "HSE06-D3(BJ)": 2.92, "rev-vdW-DF2": 2.64, "RPBE": 1.72, "ωB97M-V": 3.15}, {"member": "CH₃", "note": "[Hf's share of the crystal] + 3 CH₄ → HfF(CH₃)₃ + 3 HF.", "r²SCAN+rVV10": 9.96, "HSE06-D3(BJ)": 9.24, "rev-vdW-DF2": 9.03, "RPBE": 7.5, "ωB97M-V": 9.8}, {"member": "CH₃COO", "note": "[Hf's share of the crystal] + 3 CH₃COOH → HfF(CH₃COO)₃ + 3 HF.", "r²SCAN+rVV10": 2.82, "HSE06-D3(BJ)": 2.55, "rev-vdW-DF2": 2.3, "RPBE": 1.42, "ωB97M-V": 2.78}, {"member": "Cl", "note": "[Hf's share of the crystal] + 3 HCl → HfFCl₃ + 3 HF.", "r²SCAN+rVV10": 3.29, "HSE06-D3(BJ)": 2.75, "rev-vdW-DF2": 2.61, "RPBE": 1.14, "ωB97M-V": 3.33}, {"member": "C₂H₅", "note": "[Hf's share of the crystal] + 3 C₂H₆ → HfF(C₂H₅)₃ + 3 HF.", "r²SCAN+rVV10": 10.2, "HSE06-D3(BJ)": 9.52, "rev-vdW-DF2": 9.26, "RPBE": 7.96, "ωB97M-V": 10.09}, {"member": "H", "note": "[Hf's share of the crystal] + 3 H₂ → HfH₃F + 3 HF.", "r²SCAN+rVV10": 9.72, "HSE06-D3(BJ)": 8.77, "rev-vdW-DF2": 8.8, "RPBE": 6.97, "ωB97M-V": 9.31}, {"member": "HCOO", "note": "[Hf's share of the crystal] + 3 HCOOH → HfF(HCOO)₃ + 3 HF.", "r²SCAN+rVV10": 3.1, "rev-vdW-DF2": 2.6, "RPBE": 1.67, "ωB97M-V": 3.07}, {"member": "I", "note": "[Hf's share of the crystal] + 3 HI → HfFI₃ + 3 HF.", "r²SCAN+rVV10": 3.7, "HSE06-D3(BJ)": 3.03, "rev-vdW-DF2": 3.06, "RPBE": 1.58, "ωB97M-V": 3.78}, {"member": "Me₂amd", "note": "[Hf's share of the crystal] + 3 H(Me₂amd) → HfF(Me₂amd)₃ + 3 HF.", "r²SCAN+rVV10": 3.97, "HSE06-D3(BJ)": 3.51, "rev-vdW-DF2": 3.29, "RPBE": 2.87, "ωB97M-V": 3.86}, {"member": "NH₂", "note": "[Hf's share of the crystal] + 3 NH₃ → HfF(NH₂)₃ + 3 HF.", "r²SCAN+rVV10": 6.41, "HSE06-D3(BJ)": 5.83, "rev-vdW-DF2": 5.52, "RPBE": 4.15, "ωB97M-V": 6.3}, {"member": "NMe₂", "note": "[Hf's share of the crystal] + 3 HNMe₂ → HfF(NMe₂)₃ + 3 HF.", "r²SCAN+rVV10": 6.17, "HSE06-D3(BJ)": 5.65, "rev-vdW-DF2": 5.28, "RPBE": 4.24, "ωB97M-V": 6.2}, {"member": "OCH₃", "note": "[Hf's share of the crystal] + 3 CH₃OH → HfF(OCH₃)₃ + 3 HF.", "r²SCAN+rVV10": 4.04, "HSE06-D3(BJ)": 3.56, "rev-vdW-DF2": 3.21, "RPBE": 1.96, "ωB97M-V": 4.01}, {"member": "OH", "note": "[Hf's share of the crystal] + 3 H₂O → HfF(OH)₃ + 3 HF.", "r²SCAN+rVV10": 4.34, "HSE06-D3(BJ)": 3.89, "rev-vdW-DF2": 3.54, "RPBE": 2.2, "ωB97M-V": 4.28}, {"member": "OiPr", "note": "[Hf's share of the crystal] + 3 iPrOH → HfF(OiPr)₃ + 3 HF.", "r²SCAN+rVV10": 3.95, "HSE06-D3(BJ)": 3.42, "rev-vdW-DF2": 3.12, "RPBE": 2.04, "ωB97M-V": 3.89}, {"member": "SCH₃", "note": "[Hf's share of the crystal] + 3 CH₃SH → HfF(SCH₃)₃ + 3 HF.", "r²SCAN+rVV10": 5.44, "HSE06-D3(BJ)": 4.85, "rev-vdW-DF2": 4.68, "RPBE": 3.45, "ωB97M-V": 5.56}, {"member": "acac", "note": "[Hf's share of the crystal] + 3 Hacac → HfF(acac)₃ + 3 HF. Its own record lists a doubt.", "r²SCAN+rVV10": 2.41, "HSE06-D3(BJ)": 2.14, "rev-vdW-DF2": 1.99, "RPBE": 1.46, "ωB97M-V": 2.21}, {"member": "acnac", "note": "[Hf's share of the crystal] + 3 Hacnac → HfF(acnac)₃ + 3 HF. Its own record lists a doubt.", "r²SCAN+rVV10": 2.99, "HSE06-D3(BJ)": 2.64, "rev-vdW-DF2": 2.49, "RPBE": 2.0, "ωB97M-V": 2.82}, {"member": "dmae", "note": "[Hf's share of the crystal] + 3 Hdmae → HfF(dmae)₃ + 3 HF.", "r²SCAN+rVV10": 2.56, "HSE06-D3(BJ)": 2.39, "rev-vdW-DF2": 2.05, "ωB97M-V": 2.47}, {"member": "hfac", "note": "[Hf's share of the crystal] + 3 Hhfac → HfF(hfac)₃ + 3 HF. Its own record lists a doubt.", "r²SCAN+rVV10": 2.12, "HSE06-D3(BJ)": 1.92, "rev-vdW-DF2": 1.72, "RPBE": 1.31, "ωB97M-V": 2.01}, {"member": "tfac", "note": "[Hf's share of the crystal] + 3 Htfac → HfF(tfac)₃ + 3 HF. Its own record lists a doubt.", "r²SCAN+rVV10": 2.25, "HSE06-D3(BJ)": 2.01, "rev-vdW-DF2": 1.85, "RPBE": 1.41, "ωB97M-V": 2.04}]}]}